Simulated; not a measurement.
{"step": "AlBr2* → AlBr* + Br*", "face": "γ-TiAl(110)", "about": "Part of a network of reactions for the thermal atomic layer deposition of TiAl on itself. The slab was cut from the crystal at rev-vdW-DF2's lattice (a = 2.808, c = 4.064 Å), and is 8.4 Å thick, with its lowest 57% of atoms held and Al outermost. Its indices are those of the usual four-atom cell, whose a is √2 times that one. In rev-vdW-DF2 it had the lowest surface energy, by only 1 to 3%, of 8 endings of 5 low-index faces that aren't polar, each in its smallest cell, at chemical potentials midway between those of the film's equilibria with its two neighbouring solids. In rev-vdW-DF2's tests of this slab with Cl, CO and an adatom, a finer k-mesh than the energies' moved an energy of adsorption by up to 0.02 eV (1.3%), a wider cell (where the site was the same) by 0.02 eV (1.4%), and more held layers by 0.09 eV (6.0%), where the percentages are of those energies' mean size. The film is taken to be this form of the crystal, though it may grow in another, or be amorphous. The clean slab has no moment in rev-vdW-DF2, but r²SCAN+rVV10 has a magnetic state that is 5 meV an atom lower, which isn't used.", "method": "Plane-wave PAW DFT in our DFT code. rev-vdW-DF2 made the structures and vibrations, from starts that learned potentials proposed, and r²SCAN+rVV10, optB88-vdW and RPBE are single points on those structures. optB88-vdW is close kin to rev-vdW-DF2, so their agreement shows little, and RPBE has no dispersion, so it binds large fragments too weakly. A star marks what is adsorbed. Each fragment is alone in its cell on a clean face, where a film that grows is crowded and rough. Energies are electronic, with no zero-point energy unless they say so. The slab is Al48Ti36, with its lowest 48 atoms held, in a cell of 1.37 nm² by 25 Å, with a dipole correction. Its k-mesh is 2×2 shifted for structures and 3×3 for energies, which are extrapolated from a Gaussian smearing of 0.2 eV. Each energy had a search for lower electronic states. rev-vdW-DF2's also tested for a magnet, and the other methods have spin only where it found one. Wavenumbers are with the slab held still, so by the reduced mass the stretch of a bond to one of its atoms is too low, by up to about half where that atom is much the lighter. Reactants and products are each at their lowest found, and apart, from runs that aren't among those timed here. Atoms count as bonded within 1.22 times the sum of their covalent radii plus 0.1 Å, and hollows of different stacking aren't told apart.", "search": "The learned potential PET-MAD began 18 scans and 40 guesses with the bonds half made, and refined the lowest, which it also tried at 24 other places. Another learned potential climbed from 32 copies of the lowest tops. DFT tried 3 of the lowest paths, and a lower one may exist. Moves between sites and conformers are taken to be faster than the step. One calculator jumped between all these structures, which is the likely cause of any warning on its trajectory's energy.", "known_errors": ["Against 15 barriers of small molecules on Ru, Rh, Ir and NiAl, derived from measurements (three are those of functionals that match molecular beams, one of them RPBE), the mean absolute error was 0.41 eV (46% of the mean size) in rev-vdW-DF2, 0.50 (55%) in r²SCAN+rVV10, 0.35 (39%) in optB88-vdW and 0.16 (18%) in RPBE. On average rev-vdW-DF2 put the 7 from the gas 0.56 eV (77%) too low, the 5 splittings on the surface 0.29 eV (31%) too low and the 3 recombinations 0.28 eV (22%) too high. In rev-vdW-DF2, 29 differences between them of over 0.2 eV (0.87 on average) were 58% off, and 86% had the right sign. So rev-vdW-DF2 missed our pass mark (0.2 eV and 25%, with differences under 50% off and 85% right in sign). RPBE met it. Trends between faces are barely tested. No measured case had a halogen, a precursor or a large ligand, or was on Mo or a silicide.", "In all 26 whole reactions that were checked against tabulated enthalpies (of metal halides, carbonyls and RuO₄), all four methods put the way from the gaseous precursor to the film too far uphill, by a mean 1.6 to 1.9 eV a molecule (47% to 57% of the mean size). Their spread doesn't show this error, and how it's shared among the steps is unknown.", "A random 162 steps were searched again on PET-MAD alone, about three times as hard and from another seed. In rev-vdW-DF2 its top was over 0.1 eV lower (about 14% of a typical barrier) in 24, and that much higher in 11. Only 10 of the lower ones were converged saddles that lead to the products, and those were at most 0.5 eV lower.", "As a test of the program alone, VASP made r²SCAN+rVV10 single points on the same structures for 1099 steps of smaller fragments without spin. Its barriers differed from our DFT code's by a mean 0.004 eV (0.6% of their mean size), and by at most 0.03."], "outcome": "The top is a saddle that was converged on DFT's forces, with a negative curvature along its mode. DFT relaxations from its two sides gave the structures before and after it. Those could stop at 0.05 eV/Å, so either may be a shelf and no true minimum.", "top_above_the_reactants_eV": {"rev-vdW-DF2": 0.29, "r²SCAN+rVV10": 0.33, "optB88-vdW": 0.28, "RPBE": 0.29, "range": "0.05 eV, 17% of their mean size (0.05 eV without RPBE)"}, "reaction_energy_eV": {"rev-vdW-DF2": 0.22, "r²SCAN+rVV10": 0.24, "optB88-vdW": 0.21, "RPBE": 0.18, "range": "0.06 eV, 28% of their mean size (0.03 eV without RPBE)", "signs": "agree"}, "rates": {"about": "By transition-state theory, at kT/h over the highest in free energy of the top and the two sides, with no tunnelling, diffusion or count of equivalent paths. Where two fragments meet, a constant is per site, and is to be multiplied by both coverages. The adsorbate's atoms vibrate harmonically on a rigid slab, with imaginary modes and those under 50 cm⁻¹ raised to that, which understates the entropy of what is loosely bound.", "°C": [200, 300, 400], "forward": {"rev-vdW-DF2_zero_point_change_to_the_top_eV": -0.01, "rev-vdW-DF2_prefactor_over_the_top_at_300_°C_per_s": "2.8e+12", "log10_rate_constant_per_s": {"rev-vdW-DF2": [9.4, 9.9, 10.3], "r²SCAN+rVV10": [9.0, 9.6, 10.0], "optB88-vdW": [9.6, 10.1, 10.4], "RPBE": [9.4, 10.0, 10.4], "range": [0.6, 0.5, 0.4], "range_without_RPBE": [0.6, 0.5, 0.4]}}, "backward": {"rev-vdW-DF2_zero_point_change_to_the_top_eV": 0.0, "rev-vdW-DF2_prefactor_over_the_top_at_300_°C_per_s": "1.6e+12", "log10_rate_constant_per_s": {"rev-vdW-DF2": [11.4, 11.6, 11.7], "r²SCAN+rVV10": [11.3, 11.5, 11.6], "optB88-vdW": [11.5, 11.6, 11.7], "RPBE": [11.1, 11.3, 11.4], "range": [0.4, 0.3, 0.3], "range_without_RPBE": [0.2, 0.1, 0.1]}}}, "in_rev-vdW-DF2": {"apart": {"AlBr2*": "Al to 4 Al and 1 Ti; Br to 1 Al (×2)", "AlBr*": "Al to 4 Al and 1 Ti", "Br*": "Br to 2 Al"}, "along_the_path": {"before": {"eV_against_the_top_on_the_structures_mesh": -0.29, "parting_Al1–Br2_Å": 2.42, "bonded": "Al to 4 Al and 1 Ti; Br to 1 Al (×2)"}, "top": {"eV_against_the_top_on_the_structures_mesh": 0.0, "parting_Al1–Br2_Å": 3.27, "bonded": "Al to 4 Al and 1 Ti; Br to 1 Al"}, "after": {"eV_against_the_top_on_the_structures_mesh": -0.09, "parting_Al1–Br2_Å": 3.88, "bonded": "Al to 4 Al and 1 Ti; Br to 2 Al"}}, "at_the_top": {"bonds_to_the_slab_Å": {"Al1–Ti(s)": [2.54], "Al1–Al(s)": [2.81, 2.81, 2.88, 2.88], "Br2–Al(s)": [2.45]}, "own_bonds_Å": {"Al1–Br3": 2.28}, "bader_charge_e": -1.02, "bader_charges_e": {"Al1": 0.51, "Br2": -0.76, "Br3": -0.76}, "work_function_eV": {"clean": 4.29, "with_it": 4.81}, "d_band_centre_of_the_bonded_atoms_when_clean_eV": 1.13, "largest_move_of_a_slab_atom_Å": 0.2, "wavenumbers_cm-1": "43i 24 31 46 88 128 152 197 442", "structure_Å": "Al1 0.00 0.00 1.23; Br2 1.96 2.35 2.40; Br3 -0.45 -0.56 3.39; Ti(s) 0.03 0.12 -1.31; Al(s) 2.16 -1.29 -0.01; Al(s) -2.16 -1.28 -0.02; Al(s) 2.19 1.51 0.11; Al(s) -2.12 1.52 -0.01"}}, "run_times": ["a search for a fragment's poses with the learned potential PET-MAD (87 atoms): 374 s on 16 vCPUs (AMD EPYC).", "a search for a step's saddles with the learned potential PET-MAD (87 atoms): 564 s on 16 vCPUs (AMD EPYC).", "rev-vdW-DF2 search for a saddle and its ends in our DFT code, with the learned potential PET-MAD choosing the steps, 2 runs (87 atoms): 454 to 572 s each on 16 vCPUs (AMD EPYC, Intel Xeon).", "rev-vdW-DF2 relaxation of a slab in our DFT code (84 atoms): 24 s on 16 vCPUs (AMD EPYC).", "rev-vdW-DF2 single point on a slab in our DFT code, with a search for lower electronic states, 3 runs (84 to 87 atoms): 22 to 1,050 s each on 16 vCPUs (AMD EPYC, Intel Xeon).", "r²SCAN+rVV10 single point on a slab in our DFT code, with a search for lower electronic states, 2 runs (84 to 87 atoms): 85 to 127 s each on 16 vCPUs (AMD EPYC).", "optB88-vdW single point on a slab in our DFT code, with a search for lower electronic states, 2 runs (84 to 87 atoms): 35 to 52 s each on 16 vCPUs (AMD EPYC).", "RPBE single point on a slab in our DFT code, with a search for lower electronic states, 2 runs (84 to 87 atoms): 26 to 40 s each on 16 vCPUs (AMD EPYC).", "searches for saddles and their ends with a learned potential, and not DFT (87 atoms): 15 s on one shared H100.", "rev-vdW-DF2 force constants of an adsorbate by finite differences in our DFT code (87 atoms): 232 s on 16 vCPUs (AMD EPYC)."]}